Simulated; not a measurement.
{"formula": "RhIrPd", "space_group": "P-3m1", "property": "optical response and colour of a metal", "method": {"name": "r²SCAN", "program": "dft", "known_error": "In our tests on 21 metals, its reflectance near 633 nm missed the measured one by 4 percentage points in the median, but by 19 to 28 in copper, TiN and AuAl₂, and in an earlier test by 38 in VN."}, "notes": ["The spectrum is that of independent particles, without local fields or spin–orbit coupling. The free electrons' damping isn't calculated, but taken as 0.1 eV. The transitions between bands are smeared by 0.1 eV, and their lifetimes, which would smooth peaks and dips, are left out.", "A reflectance is a flat surface's at normal incidence, and the colour is that of its mirror reflection in daylight. They and ε are means over polarisations. The film is free-standing and has that mean ε, and the sunlight is AM1.5G. The sphere is far smaller than the wavelength, and a value for a range is a mean over photon energy.", "The lowest plasmon is taken as the first energy at which ε₁ rises through zero with an ε₂ under 2, or under 5 if that zero is sharp."], "structure": {"cell": {"a": 2.719, "c": 13.355}, "sites": [["Rh", "2c", 0, 0, 0.2448], ["Ir", "2d", "1/3", "2/3", 0.0823], ["Pd", "2d", "1/3", "2/3", 0.5864]], "relaxed_in": "r²SCAN", "starting_structure": "a calculated one from the Alexandria database"}, "values": {"unscreened_plasma_energy_of_free_electrons_eV": 7.17, "least_unscreened_plasma_energy_over_polarisations_eV": 5.47, "polarisation_of_plasmon_and_onset": "across c", "lowest_plasmon_eV": null, "interband_onset_eV": null, "reflectance_percent": {"450 nm": 76, "550 nm": 78, "633 nm": 79, "650 nm": 80}, "permittivity_at_633_nm": {"ε1": -29, "ε2": 28}, "interband_ε2": {"0.5 eV": 207, "0.75 eV": 152, "1 eV": 72, "1.25 eV": 45, "1.5 eV": 38, "2 eV": 27, "3 eV": 13, "5 eV": 4.5}, "plasmonic_quality_−ε1/ε2_at_633_nm": 1.0, "colour_CIELAB": {"L*": 91, "a*": 0, "b*": 2, "C*": 2}, "sunlight_absorbed_by_an_opaque_piece_percent": 18, "daylight_through_a_10_nm_film_percent": 12, "width_of_hyperbolic_range_eV": 0.0, "absorption_of_a_small_sphere_in_water_um2_per_um3": {"400 to 700 nm": 7.7, "700 to 1350 nm": 1.5}, "mean_interband_ε2_from_800_to_2500_nm": 96}, "ground_state": {"method": "r²SCAN", "program": "dft", "energy_above_hull_meV_per_atom": 29, "magnetic_order": "none"}, "notes_on_the_results": {"notes": ["The free electrons' plasma energy is 7.17 eV (7.9 across c and 5.5 along c). The plasmon is given for light polarised across c, where the crystal conducts best. That polarisation's ε₁ first rises through zero at 8.43 eV, but with an ε₂ of 2.2 that is too damped to count as a plasmon. With such a loss a zero counts only if its width is under a fifth of its energy, and this one's width is 4.44 eV. That polarisation has no plasmon up to 24 eV.", "For light polarised across c, the ε₂ of the transitions between bands is already over 1 at 0.3 eV, the lowest energy that is looked at, so no onset is given.", "At 633 nm, depending on the polarisation, it reflects 78% across c and 81% along c, a contrast of 2 points by the unrounded values.", "The absorption of a small sphere of it in water has no strong, clear peak between 0.5 and 5 eV, but rises to 94 μm² per μm³ by 5 eV. The sphere's plasmon needs ε₁ near −3.5 and a small ε₂."]}, "run_times": {"this_property": ["r²SCAN single point with independent-particle optics (6 atoms, 882 k-points, 115 bands, k·p interpolation between the k-points): 1.9 min on 4 vCPUs (AMD EPYC)."]}}